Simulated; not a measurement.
{"film": "amorphous In–Ga–Zn oxide (In:Ga:Zn = 2:3:1)", "defect": "an oxygen vacancy", "method": "Plane-wave PAW DFT in VASP 6.6.1, with the potentials In_d, Ga_d_GW, Zn, O and H, at 450 eV, in a periodic amorphous cell of about 72 metal atoms, made self-consistent at the one k-point (¼, ¼, ¼). Each run begins with a rough one in PBEsol, which in a charged cell gives a BRMIX warning, as it starts from neutral atoms. Every run is a single point at a structure that r²SCAN relaxed in our DFT code, in a cell that a learned potential had quenched. A defect's structure is a minimum from a search about one site. It needn't be the lowest there, nor its charge the stable one. The cell has one defect for about 100 O, and a uniform background cancels any charge. Its O are matched to the perfect film's by the least movement, which also names any vacant site, and a distance from the defect is from the nearest of that site and its H. r²SCAN and LAK are meta-GGAs, and HSE06 is a screened hybrid. A hyperfine coupling, as ESR or ENDOR sees it, is between the cell's one unpaired electron and a nucleus, with the atoms at rest, scalar relativity and no spin–orbit coupling. It has an isotropic (Fermi contact) part and a dipolar one, and its principal values include both. The core's polarisation is included for O, and left out for the metals. The nuclear g-factors are 5.586 for ¹H, −0.758 for ¹⁷O, 1.231 for ¹¹⁵In, 1.344 for ⁶⁹Ga and 0.350 for ⁶⁷Zn, from PySCF's table. An atom's spin is that within its own sphere, so the atoms' spins add up to less than one, and H's small sphere holds only about 37% of a neutral H atom's. The spread is the share of the atoms over which the spin lies, by the participation ratio of their spins' sizes. The pattern's standard deviation is that in field of all the ESR lines together, resolved splittings included, from the couplings of all the cell's In, Ga and H, taken as those isotopes, over all directions, at a g of 2 and in a much greater field. It isn't one line's width, and where one nucleus gives most of it, ESR may see separate lines. In, Ga and Zn count as bonded to O within 2.65, 2.35 and 2.5 Å, and to H within 2.45, 2.2 and 2.25, and H to O within 1.3.", "film's_making": "The film is modelled by 8 cubic, periodic and stoichiometric cells of 174 atoms, with no surface and no hydrogen of their own. A learned potential cooled each from a melt, at 10 K/ps from 1,900 to 700 K, at no pressure. r²SCAN relaxed the cells to zero pressure, though a cube keeps a shear stress of about 1 GPa, and aged them: it put a vacancy (neutral, and +2) or a proton at each O, or a hydride beside each metal atom, relaxed, undid that and relaxed again, and kept any form that was over 0.04 eV lower with no O–O or metal–metal bond. A wider search can still find lower ones. A sputtered or ALD film isn't made so, and its structure may differ.", "known_errors": "Such a form is almost never the stable one, and many sites have none. Of about 2,100, 99% lay over the mean of the two neighbouring charges in HSE06, and a neutral H atom by 1.7 to 3.2 eV. In eight small radicals in r²SCAN, each element's largest principal values were on average within 3% of those of PySCF with all electrons. In another, whose spin lies in a p orbital of O, r²SCAN's isotropic part there was 50% too large, and HSE06's 4%. At a Zn with spin in its d shell, the core's term that is left out can exceed the isotropic coupling. In six defects' cells in r²SCAN, four k-points moved the largest isotropic coupling by at most 3%, though in three the gap closed, so a larger cell, which wasn't tried, might not hold the electron so. LAK's and HSE06's values are at r²SCAN's structure, and would differ at their own. No second code has repeated a film.", "lab_check": "Against the largest principal values at ten nuclei, of interstitial Zn in ZnSe, H in CaF₂, muonium in MgO and the radicals ZnH, GaO and InO, HSE06's median miss was 5%, with eight within 30%, which passes our bars of 15% and three quarters. r²SCAN's was 5%, and LAK's 6%. But the only Ga and In among them, in GaO and InO, were 46 and 68% too small in HSE06, 30 and 44% in r²SCAN, and 10 and 12% in LAK. We found no measured coupling of a vacancy, or in a film.", "series": "Hyperfine couplings: oxygen vacancies in amorphous In–Ga–Zn oxide (In:Ga:Zn = 2:3:1)", "cell": {"name": "cell 5, site 122", "atoms_with_no_defect": "In24 Ga36 Zn12 O102", "side_Å": 12.95, "film's_density_g/cm³": 5.81}, "charge": "+1", "metals_about_the_vacant_site_in_the_perfect_film": "InGa2", "about_this_form": ["In r²SCAN this form's highest filled level lies over the conduction edge or within 0.6 eV of it, so in a larger cell the band may take its electrons."], "electrons": "one more than O²⁻, OH⁻, H⁻ and H₂ need", "spin's_spread": {"r²SCAN": 0.053, "LAK": 0.051, "HSE06": 0.042}, "atom_with_the_most_spin_in_its_sphere": {"r²SCAN": "Ga 28", "LAK": "Ga 28", "HSE06": "Ga 28"}, "nuclei,_which_are_any_H_and_the_atoms_with_the_most_spin_or_contact_density": [{"nucleus": "⁶⁹Ga of atom 28", "neighbours": "O at 1.87, 1.88, 1.96 and 2.12 Å; nearest metal Ga at 2.86 Å", "from_the_defect_Å": 1.92, "in_the_perfect_film": "O at 1.84, 1.86, 1.88 and 1.94 Å; nearest metal Ga at 2.84 Å", "moved_from_there_Å": 0.14, "spin_in_s,_p_and_d": {"r²SCAN": "0.098 0.072 0.002", "LAK": "0.103 0.072 0.001", "HSE06": "0.104 0.074 0.005"}, "isotropic_coupling_MHz": {"r²SCAN": 1927, "LAK": 2049, "HSE06": 2017}, "principal_values_MHz": {"r²SCAN": [1882, 1884, 2016], "LAK": [1998, 2002, 2148], "HSE06": [1969, 1970, 2110]}}, {"nucleus": "¹⁷O of atom 134", "neighbours_(and_how_many_O_each_metal_has)": "Ga at 1.83 Å (4 O), Ga at 1.96 Å (4 O), Ga at 2.00 Å (5 O)", "from_the_defect_Å": 2.84, "in_the_perfect_film": "Ga at 1.82 Å (4 O), Ga at 1.94 Å (4 O), Ga at 1.96 Å (5 O)", "moved_from_there_Å": 0.12, "spin_in_s,_p_and_d": {"r²SCAN": "0.009 0.034 0.000", "LAK": "0.009 0.041 0.000", "HSE06": "0.010 0.035 0.000"}, "isotropic_coupling_MHz": {"r²SCAN": -82, "LAK": -86, "HSE06": -87}, "principal_values_MHz": {"r²SCAN": [-75, -75, -96], "LAK": [-79, -79, -101], "HSE06": [-79, -79, -101]}}, {"nucleus": "¹⁷O of atom 124", "neighbours_(and_how_many_O_each_metal_has)": "Zn at 1.92 Å (4 O), Ga at 2.12 Å (4 O), In at 2.15 Å (6 O), In at 2.25 Å (6 O)", "from_the_defect_Å": 2.8, "in_the_perfect_film": "Zn at 1.88 Å (4 O), In at 2.12 Å (6 O), In at 2.16 Å (6 O)", "moved_from_there_Å": 0.15, "spin_in_s,_p_and_d": {"r²SCAN": "0.009 0.023 0.000", "LAK": "0.009 0.029 0.000", "HSE06": "0.010 0.022 0.000"}, "isotropic_coupling_MHz": {"r²SCAN": -86, "LAK": -87, "HSE06": -93}, "principal_values_MHz": {"r²SCAN": [-82, -82, -96], "LAK": [-81, -82, -97], "HSE06": [-88, -88, -102]}}, {"nucleus": "¹¹⁵In of atom 4", "neighbours": "O at 2.09, 2.14, 2.17, 2.19 and 2.21 Å; nearest metal Ga at 3.12 Å", "from_the_defect_Å": 2.58, "in_the_perfect_film": "O at 2.10, 2.17, 2.22, 2.23, 2.29 and 2.30 Å; nearest metal Ga at 3.17 Å", "moved_from_there_Å": 0.3, "spin_in_s,_p_and_d": {"r²SCAN": "0.011 0.007 0.003", "LAK": "0.010 0.006 0.003", "HSE06": "0.012 0.007 0.003"}, "isotropic_coupling_MHz": {"r²SCAN": 341, "LAK": 280, "HSE06": 350}, "principal_values_MHz": {"r²SCAN": [332, 333, 359], "LAK": [270, 271, 299], "HSE06": [339, 340, 370]}}, {"nucleus": "¹¹⁵In of atom 21", "neighbours": "O at 2.09, 2.16, 2.23, 2.25, 2.26 and 2.28 Å; nearest metal Ga at 3.09 Å", "from_the_defect_Å": 4.36, "in_the_perfect_film": "O at 2.09, 2.15, 2.16, 2.24, 2.29 and 2.30 Å; nearest metal Ga at 3.09 Å", "moved_from_there_Å": 0.04, "spin_in_s,_p_and_d": {"r²SCAN": "0.006 0.000 0.000", "LAK": "0.005 0.000 0.000", "HSE06": "0.006 0.000 0.000"}, "isotropic_coupling_MHz": {"r²SCAN": 178, "LAK": 140, "HSE06": 168}, "principal_values_MHz": {"r²SCAN": [177, 178, 179], "LAK": [139, 139, 141], "HSE06": [167, 167, 169]}}, {"nucleus": "¹¹⁵In of atom 20", "neighbours": "O at 2.08, 2.11, 2.12, 2.13 and 2.20 Å; nearest metal Zn at 3.06 Å", "from_the_defect_Å": 3.22, "in_the_perfect_film": "O at 2.07, 2.10, 2.13, 2.13 and 2.17 Å; nearest metal Zn at 3.09 Å", "moved_from_there_Å": 0.07, "spin_in_s,_p_and_d": {"r²SCAN": "0.005 0.000 0.000", "LAK": "0.004 -0.001 0.000", "HSE06": "0.005 0.000 0.000"}, "isotropic_coupling_MHz": {"r²SCAN": 144, "LAK": 111, "HSE06": 131}, "principal_values_MHz": {"r²SCAN": [144, 144, 145], "LAK": [111, 111, 112], "HSE06": [130, 130, 131]}}], "ESR_pattern's_standard_deviation_mT": {"whole": {"r²SCAN": 91.8, "LAK": 91.0, "HSE06": 93.6}, "without_the_nucleus_that_adds_most": {"r²SCAN": 50.0, "LAK": 39.6, "HSE06": 47.5}}, "run_times": ["r²SCAN single point with spin, and hyperfine couplings, in VASP (173 atoms): 2,766 s on 16 vCPUs (Intel Xeon).", "LAK single point with spin, and hyperfine couplings, in VASP (173 atoms): 3,182 s on 16 vCPUs (AMD EPYC).", "HSE06 single point with spin, and hyperfine couplings, in VASP (173 atoms): 2,426 s on 32 vCPUs (AMD EPYC)."]}